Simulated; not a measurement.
{"formula": "Y2O2(CO3)", "space_group": "Cmcm", "property": "refractive index and optical absorption", "method": {"name": "r²SCAN by independent particles, moved to HSE06's gap, without excitons, local fields, phonons or spin–orbit coupling", "program": "dft", "known_error": "In our tests on 54 crystals with direct gaps over 1.2 eV, it missed the refractive index measured below the gap by 3% on average, while Abbe numbers were about a quarter too high, and absorption near the edge was often only half the measured."}, "notes": ["Local fields, which are strong in a molecule or a molecular ion, would lower the index most along its bonds, and can halve the birefringence, though they hardly changed a carbonate's.", "The onsets share the error of HSE06's gap. In our tests on 19 crystals other than halides to which it gave over 6 eV, HSE06 missed the measured gap, mostly an edge of absorption, by 0.65 eV on average, and was usually too narrow.", "Coordinates of k are in the reciprocal axes of the conventional cell.", "The remaining notes are on the crystal's structure and ground state.", "The gap in r²SCAN is typically 20 to 30% too narrow, by our tests."], "caution": "The crystal's structure or ground state is in some doubt; see the notes after the results.", "values": {"refractive_index_at_long_wavelengths": 1.83, "electronic_permittivity": 3.34, "refractive_index_at_589_nm": 1.85, "refractive_index_at_589_nm_by_polarisation": {"along a": 1.79, "along b": 1.89, "along c": 1.88}, "birefringence_at_long_wavelengths": 0.095, "birefringence_at_589_nm": 0.1, "abbe_number": 54, "onset_of_direct_absorption_at_1_per_μm_eV": 6.57, "onset_above_band_gap_eV": 0.54, "onset_of_direct_absorption_at_10_per_μm_eV": 7.27, "direct_absorption_at_589_nm_per_μm": 0, "efficiency_of_an_ideal_solar_cell_0.5_μm_thick_by_direct_absorption_percent": 0.0}, "structure": {"cell": {"a": 3.766, "b": 6.834, "c": 15.062}, "sites": [["Y", "8f", 0, 0.1654, 0.0933], ["C", "4c", 0, 0.428, 0.25], ["O", "4c", 0, 0.2425, 0.25], ["O", "8f", 0, 0.1633, 0.5576], ["O", "8f", 0, 0.4837, 0.6744]], "relaxed_in": "r²SCAN", "starting_structure": "a calculated one, made by putting other elements into a structure from the Materials Project or the Crystallography Open Database and relaxing it with the learned potential PET-OMat"}, "ground_state": {"method": "r²SCAN", "program": "dft", "energy_above_hull_meV_per_atom": 32, "magnetic_order": "none"}, "notes_on_the_results": {"notes": ["Every transition is moved up by 1.19 eV, which makes the least direct gap 6.03 eV, as in HSE06. That is also its band gap.", "The transition across r²SCAN's least direct gap, at a point near k = (0.3, 1, 0), is forbidden or nearly so: its Kane energy 2|p|²/m is under 0.01 eV. The first transition at that point whose mean Kane energy is 1 eV or more lies 1.59 eV higher.", "Direct absorption that is under 1 per μm, but can still matter in a thick piece, begins at the least direct gap of 6.03 eV.", "Some polarisation reaches 1 per μm at 6.51 eV, and at 6.93 eV all of them do, a spread of 0.42 eV. By axis, it is first reached at 6.83 eV along a, 6.93 eV along b and 6.51 eV along c.", "Up to 13 eV, the mean ε₂, smoothed, has peaks of 5.3 at 8.7 eV and 5.6 at 10.2 eV.", "The remaining notes are on the crystal's structure and ground state.", "The crystal lies 32 meV per atom above another structure of this formula, one built by analogy with a form of La₂CO₅, in space group C2/c."]}, "run_times": {"this_property": ["HSE06 single point with band energies (16 atoms, 30 k-points, bands at 7 k-points): 17 s on 16 vCPUs (AMD EPYC).", "r²SCAN single point with independent-particle optics, 2 runs (16 atoms, 80 k-points): 10 s (1 k-point for the optics, 49 empty bands) and 3.8 min (65 empty bands) on 4 vCPUs (AMD EPYC).", "Together these used 20 vCPU-minutes."]}}